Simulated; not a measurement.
{"formula": "CaNi2Al", "space_group": "Pmmn", "property": "Bader charges", "method": {"name": "r²SCAN, with Bader's analysis of the density", "program": "our DFT code", "known_error": "In our tests on over 100 crystals, our DFT code's and VASP's mean charges of an element differed by 0.01 e in the median, and by about 0.3 e at most, in perchlorates, where our DFT code's match a calculation with all the electrons."}, "notes": ["A Bader charge is not an oxidation state: in a salt it's usually smaller, and in an alloy it also counts how the atoms share the space.", "Our own script averages the atoms' charges, and gives any maximum of the density on a bond between two like atoms of a non-metal or metalloid to those atoms.", "Electrons between the atoms, as in an electride, count as an atom's unless the density has a maximum there."], "values": {"mean_charges_e": {"Ca": 1.38, "Ni": -1.42, "Al": 1.46}, "mean_basin_volumes_Å3": {"Ca": 14.8, "Ni": 22.6, "Al": 11.4}}, "structure": {"origin_choice": 2, "cell": {"a": 4.079, "b": 6.476, "c": 5.417}, "sites": [["Ca", "2a", 0.25, 0.25, 0.1342], ["Ni", "4e", 0.25, 0.061, 0.6122], ["Al", "2b", 0.25, 0.75, 0.3684]], "relaxed_in": "r²SCAN", "starting_structure": "a calculated one from the Alexandria database"}, "ground_state": {"method": "r²SCAN", "program": "our DFT code", "energy_above_hull_meV_per_atom": 52, "magnetic_order": "none"}, "notes_on_the_results": {"notes": ["The remaining notes are on the crystal's structure and ground state.", "Another structure of this formula, one from Alexandria in space group P6_3/mmc, lies 11 meV per atom below the crystal."]}, "run_times": {"this_property": ["Our DFT code, r²SCAN single point with Bader charges (8 atoms, 630 k-points): 25 s on 4 vCPUs (AMD EPYC)."]}}